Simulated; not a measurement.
{"formula": "CuNbO3", "space_group": "C2/m", "property": "point defect", "of": {"defect": "Mg on Cu's site", "site": ["Cu", "4i", 0.2184, 0, 0.2057]}, "method": {"name": "HSE06 supercell at one k-point, with the atoms held where r²SCAN left them after a search in PBEsol, and corrected for its size", "program": "VASP 6.6.1, with our DFT code for the band gap and the permittivities, and pydefect 0.10.1 for the correction", "known_error": "Twenty donors' levels were 0.13 eV from measured ones on average, but the eight deeper than 0.1 eV were 0.3 off and the worst 1.2."}, "notes": ["Charges from +1 to −1 were calculated, in a supercell of 80 atoms whose images lie 10.9 Å apart. There, at one mean-value k-point, away from Γ, VASP relaxed nine defect structures with PBEsol, and then, with r²SCAN, the best at each charge that the defect held. A relaxation stops, often at its first step in the second functional, once it is predicted to gain under 4 meV more in the first or 8 meV in the second, and that gain is counted. One that runs out of steps may have up to 50 meV left. The size correction (after Kumagai and Oba) uses a static permittivity of 10 to 26 by axis. Of two sites it is on the one that is lowest at a charge of +1, by 0.04 eV in PBEsol. Its other charges were started only there, and on another site its levels may differ.", "Only the nearest neighbours are listed, so longer bonds may be left out.", "The remaining notes are on the crystal's structure and ground state.", "r²SCAN binds monovalent Cu in oxides too weakly against divalent Cu and the metal, by about 0.1 eV for each Cu atom in our test against measurement. So it makes Cu₂O unstable against CuO and Cu, though the real one is stable.", "r²SCAN puts Cu's and Ag's filled d levels too high, so such a compound's gap is typically 0.8 to 1.5 eV too narrow, and can close."], "caution": "Some of these results are doubtful; see the notes after them.", "values": {"host_band_gap_eV": 2.21, "stable_charges": [1, 0], "further_charges_may_be_stable": true, "transition_levels": [{"charges": "+1/0", "above_valence_band_eV": null, "below_conduction_band_eV": null}]}, "structure": {"cell": {"a": 9.545, "b": 8.549, "c": 6.746, "beta": 90.47}, "sites": [["Cu", "4g", 0, 0.1536, 0], ["Cu", "4i", 0.2184, 0, 0.2057], ["Nb", "4h", 0, 0.2015, 0.5], ["Nb", "4i", 0.2519, 0, 0.7297], ["O", "4i", 0.1287, 0, 0.4435], ["O", "4i", 0.3161, 0, 0.9803], ["O", "8j", 0.0956, 0.1636, 0.761], ["O", "8j", 0.131, 0.3381, 0.3913]], "relaxed_in": "r²SCAN", "starting_structure": "a measured one from the Crystallography Open Database"}, "ground_state": {"method": "r²SCAN", "program": "our DFT code", "energy_above_hull_meV_per_atom": 32, "magnetic_order": "none"}, "notes_on_the_results": {"notes": ["VASP then ran HSE06 on two of the defect's structures and on the perfect cell, with the atoms held. Those are the states that were stable in r²SCAN or might become so, and the hybrid hasn't tested any other charge. The valence-band top is the perfect cell's highest level, moved by r²SCAN's step from its k-point to the true top, and the gap of 2.2 eV is HSE06's by our DFT code.", "As the Fermi level rises through the gap, the defect's charge goes from +1 to 0. (+1/0) isn't settled: at a charge of 0, the study in r²SCAN, with self-interaction taken out, traps its electron, and the hybrid binds it less than that study does, and by under 0.6 eV if at all, on a structure from that study. It isn't known whether the defect can turn negative.", "Counting from the valence-band top, the study from r²SCAN's energies, in the same gap, has (+1/0) at 1.82 eV. That study's energy at a charge of 0 isn't plain r²SCAN's, whose self-interaction tends to spread a carrier. The trapped electron's energy is taken from its orbital, as calculated in the same structure without that carrier. Not all of that study's levels are settled.", "At a charge of +1, it has 5 O at 1.97 to 2.12 Å, where Cu had 2 O at 1.79 to 1.82 Å, and lies 1.3 Å off the site.", "In HSE06 some of the charge is in a band at a charge of 0, so that state is left out.", "With self-interaction taken out, the study in r²SCAN traps an electron 0.39 eV from the conduction-band bottom, at a charge of 0. Methods can differ by half an eV or more on such a carrier, even on one structure.", "At a charge of −1 the extra electrons spread widely from each of the search's usual starting structures that settled in PBEsol, whose conduction band lies too low. A DX centre isn't ruled out.", "These further numbers aren't settled. A state at a charge of 0 isn't counted, since some of the charge is in a band. If it is counted, then by HSE06's own states, at +1 and 0, (+1/0) lies 0.37 eV below the conduction-band bottom. The energy of so spread an electron depends on the cell. At its one k-point, the perfect crystal's lowest empty level lies 0.00 eV above the conduction-band bottom, and the electron gains up to 0.12 eV by exchange with itself.", "No starting structure put a second electron into the first one's distortion, so a state with two may lie lower than any here, which would deepen its level or add one."]}, "run_times": {"this_property": ["Our DFT code, r²SCAN single point (20 atoms, 36 k-points): 9 s on 4 vCPUs (AMD EPYC).", "Our DFT code, HSE06 single point with band energies (20 atoms, 75 k-points, bands at 5 k-points): 4.6 min on 16 vCPUs (AMD EPYC).", "Our DFT code, r²SCAN single point with band energies (20 atoms, 72 k-points, bands at 4 k-points): 12 s on 4 vCPUs (AMD EPYC).", "Our DFT code, r²SCAN DFPT Γ-point phonons, permittivity and Born charges with their ground state (20 atoms, 96 k-points, further k-points of its own for the field's response): 1.8 min on 16 vCPUs (AMD EPYC).", "pydefect, finite-size charge corrections, 17 runs: 2 to 4 s each on 4 vCPUs (AMD EPYC), summing to 50 s.", "Its runs, timed or not, include those on the perfect crystal, and the semilocal search for the defect's structures."]}}